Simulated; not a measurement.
{"formula": "Y3Ir7Ga2", "space_group": "R-3m", "property": "optical response and colour of a metal", "method": {"name": "r²SCAN", "program": "dft", "known_error": "In our tests on 21 metals, its reflectance near 633 nm missed the measured one by 4 percentage points in the median, but by 19 to 28 in copper, TiN and AuAl₂, and in an earlier test by 38 in VN."}, "notes": ["The spectrum is that of independent particles, without local fields or spin–orbit coupling. The free electrons' damping isn't calculated, but taken as 0.1 eV. The transitions between bands are smeared by 0.1 eV, and their lifetimes, which would smooth peaks and dips, are left out.", "A reflectance is a flat surface's at normal incidence, and the colour is that of its mirror reflection in daylight. They and ε are means over polarisations. The film is free-standing and has that mean ε, and the sunlight is AM1.5G. The sphere is far smaller than the wavelength, and a value for a range is a mean over photon energy.", "The lowest plasmon is taken as the first energy at which ε₁ rises through zero with an ε₂ under 2, or under 5 if that zero is sharp. The strongest peak of energy loss can lie far higher. Over 8 eV ε₁ often grazes zero, so the plasmon can be many eV wide, and another zero could have counted. Its energy hasn't been tested against measurement."], "values": {"unscreened_plasma_energy_of_free_electrons_eV": 2.1, "least_unscreened_plasma_energy_over_polarisations_eV": 2.03, "polarisation_of_plasmon_and_onset": "none, as they are those of the mean ε", "lowest_plasmon_eV": 13.75, "interband_onset_eV": null, "reflectance_percent": {"450 nm": 60, "550 nm": 62, "633 nm": 64, "650 nm": 64}, "permittivity_at_633_nm": {"ε1": -8.1, "ε2": 28}, "interband_ε2": {"0.5 eV": 81, "0.75 eV": 58, "1 eV": 45, "1.25 eV": 44, "1.5 eV": 47, "2 eV": 26, "3 eV": 13, "5 eV": 7.5}, "plasmonic_quality_−ε1/ε2_at_633_nm": 0.29, "colour_CIELAB": {"L*": 83, "a*": -1, "b*": 2, "C*": 2}, "sunlight_absorbed_by_an_opaque_piece_percent": 37, "daylight_through_a_10_nm_film_percent": 17, "width_of_hyperbolic_range_eV": 0.0, "absorption_of_a_small_sphere_in_water_um2_per_um3": {"400 to 700 nm": 13, "700 to 1350 nm": 3.2}, "mean_interband_ε2_from_800_to_2500_nm": 53}, "structure": {"cell": {"a": 5.44, "c": 24.426}, "sites": [["Y", "3a", 0, 0, 0], ["Y", "6c", 0, 0, 0.1412], ["Ir", "3b", 0, 0, 0.5], ["Ir", "18h", 0.1633, 0.8367, 0.2513], ["Ga", "6c", 0, 0, 0.3358]], "relaxed_in": "r²SCAN", "starting_structure": "a guess, made by putting other elements into another crystal's structure, and relaxing or resizing it with learned potentials"}, "ground_state": {"method": "r²SCAN", "program": "dft", "energy_above_hull_meV_per_atom": 0, "magnetic_order": "none"}, "notes_on_the_results": {"notes": ["The free electrons' plasma energy is 2.10 eV (2.1 across c and 2.0 along c). The mean ε₁ first rises through zero at 0.14 eV, but with an ε₂ of 237 that is too damped to count as a plasmon. The lowest zero that is sharp, or has little loss, is the plasmon at 13.75 eV.", "The mean ε₂ of the transitions between bands is already over 1 at 0.3 eV, the lowest energy that is looked at, so no onset is given. A clear window, in which it stays under 1 just above the plasmon, is looked for only where the plasmon lies under 5 eV.", "At 633 nm, by axis, ε is −1.7 + 25i across c and −21 + 34i along c. Depending on the polarisation, it reflects 59% across c and 74% along c, a contrast of 15 points.", "The absorption of a small sphere of it in water has no strong, clear peak between 0.5 and 5 eV, but rises to 62 μm² per μm³ by 5 eV. The sphere's plasmon needs ε₁ near −3.5 and a small ε₂.", "From 5.26 eV to 6.84 eV, ε₁ is negative for one polarisation and positive for another, and that is the widest of several such stretches. But to count as hyperbolic it has to be larger in size than ε₂ in both, and no such range is 0.05 eV wide. Within that stretch it comes nearest at 5.96 eV, where ε is 0.79 + 6.5i across c and −0.79 + 6.4i along c."]}, "run_times": {"this_property": ["r²SCAN single point with independent-particle optics (12 atoms, 320 k-points, 202 bands, k·p interpolation between the k-points): 2.4 min on 4 vCPUs (AMD EPYC)."]}}